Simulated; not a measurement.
{"formula": "Sr3In2Cl8", "space_group": "C2/m", "property": "relaxed structure and formation energy", "method": {"name": "r²SCAN+rVV10", "program": "dft"}, "notes": ["A learned potential took the relaxation's first steps, and DFT finished it. No distortion of lower symmetry was looked for, except any that an order of spins or orbitals brings, so the crystal may be unstable against one.", "The hull is built from a list of measured and predicted phases of these elements, in the same method. Most of those were relaxed by a learned potential and then loosely by DFT, which in a few left the potential's cell as it was.", "A label such as Sr1 counts that element's sites, in the structure's order.", "The formation energy is relative to fcc Sr (ferromagnetic in r²SCAN+rVV10, unlike the real metal; the moments lower that metal by about 8 meV per Sr atom), fcc In and Cl₂ molecules.", "Our list of phases has no other structure of this formula, so none was compared.", "The gap of a halide in r²SCAN+rVV10 is typically 25 to 35% too narrow, by our tests."], "structure": {"cell": {"a": 15.115, "b": 8.647, "c": 7.4, "beta": 110.14}, "sites": [["Sr", "2a", 0, 0, 0], ["Sr", "4h", 0, 0.2586, 0.5], ["In", "4i", 0.2791, 0, 0.847], ["Cl", "4i", 0.1042, 0, 0.4109], ["Cl", "4i", 0.3851, 0, 0.5607], ["Cl", "8j", 0.1122, 0.23, 0.901]], "relaxed_in": "r²SCAN+rVV10", "before_relaxation": {"source": "a calculated one from the Alexandria database", "space_group": "C2/m", "cell": {"a": 15.446, "b": 8.815, "c": 7.514, "beta": 109.56}, "sites": [["Sr", "2a", 0, 0, 0], ["Sr", "4h", 0, 0.2579, 0.5], ["In", "4i", 0.2808, 0, 0.8522], ["Cl", "4i", 0.1012, 0, 0.4072], ["Cl", "4i", 0.3914, 0, 0.5718], ["Cl", "8j", 0.1121, 0.2251, 0.8962]]}}, "values": {"formation_energy_eV_per_atom": -2.228, "energy_above_hull_meV_per_atom": 112, "cohesive_energy_eV_per_atom": 3.89, "band_gap_eV": 3.84, "gap_is_direct": false, "least_direct_gap_eV": 3.97, "density_g_per_cm3": 2.84, "volume_Å3_per_atom": 34.93, "magnetic_order": "none", "dimensions_of_bonding": 3, "is_polar": false, "nearest_neighbours_Å": {"Sr–Cl": 2.85, "In–Cl": 3.07}, "neighbours": {"Sr1": "6 Cl (4 at 2.87 and 2 at 2.90 Å) [SrCl₆ octahedron, angles 84 to 96°]", "Sr2": "6 Cl (2 at 2.85, 2 at 2.88 and 2 at 2.94 Å) [SrCl₆ octahedron, angles 81 to 97°]", "In": "6 Cl at 3.07 to 3.40 Å [InCl₆ trigonal prism]", "Cl1": "3 Sr (1 at 2.90 and 2 at 2.94 Å) and 1 In at 3.40 Å", "Cl2": "2 Sr at 2.85 Å and 1 In at 3.07 Å", "Cl3": "2 Sr at 2.87 and 2.88 Å and 2 In at 3.09 and 3.34 Å"}, "lowest_mixture_of_other_formulas": [{"formula": "SrCl2", "space_group": "Pnma", "share_of_atoms": 0.692, "formation_energy_eV_per_atom": -2.932, "structure_is_by_analogy": true}, {"formula": "In7Cl9", "space_group": "Pa-3", "share_of_atoms": 0.274, "formation_energy_eV_per_atom": -1.137, "structure_is_from": "the Materials Project"}, {"formula": "In", "share_of_atoms": 0.034}], "energy_above_that_mixture_meV_per_atom": 112}, "notes_on_the_results": {"notes": ["Through its 6 Cl, Sr1 shares edges with 4 Sr and 2 In, and corners with 6 In. Through its 6 Cl, Sr2 shares edges with 4 Sr and 2 In, and corners with 4 In. Through its 6 Cl, In shares edges with 3 Sr and 2 In, and corners with 7 Sr.", "The SrCl₂ in the mixture lies 9 meV per atom below a measured form, which is in space group Fm-3m (COD 1541509).", "No moments survive from a start with parallel spins.", "The band gap is indirect, from a point near k = (0.3, 0, 0.28) to the zone-boundary point k = (1, 0, 0). The least direct gap lies at the zone-boundary point k = (1, 0, 0). Here k is in the reciprocal axes of the conventional cell."], "on_the_method": {"known_error": "On compounds with a large volume per atom in our tests, it missed measured formation enthalpies by 0.06 eV per atom and volumes by 1.7% on average. Its competing phases and elements may have used any of our builds. Put on one zero, their energies agreed within 0.13 meV per atom in nine of ten, but about one magnetic run in fifty ended in another state."}}, "run_times": {"relaxation_and_ground_state": ["The learned potential PET-MAD, first guess at the structure, which DFT may not use (13 atoms): 17 s on 4 vCPUs (Intel Xeon).", "r²SCAN+rVV10 single point (13 atoms, 24 k-points, spin-polarised): 15 s on 4 vCPUs (Intel Xeon).", "r²SCAN+rVV10 relaxation, 2 runs (13 atoms): 11 s (100 k-points, 2 steps) and 13 s (24 k-points, 7 steps) on 16 vCPUs (Intel Xeon).", "r²SCAN+rVV10 single point with band energies, 3 runs (13 atoms, 24 k-points): from 8 s (bands at 33 k-points) to 20 s (bands at 26 k-points) on 16 vCPUs, summing to 38 s.", "Together these used 19 vCPU-minutes."]}}